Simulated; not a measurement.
{"formula": "Rb2CrTiS4", "space_group": "Fddd", "property": "Bader charges", "method": {"name": "r²SCAN+rVV10, with Bader's analysis of the density", "program": "our DFT code", "known_error": "In our tests on over 100 crystals, our DFT code's and VASP's mean charges of an element differed by 0.01 e in the median, and by about 0.3 e at most, in perchlorates, where our DFT code's match a calculation with all the electrons."}, "notes": ["A Bader charge is not an oxidation state: in a salt it's usually smaller, and in an alloy it also counts how the atoms share the space.", "Our own script averages the atoms' charges, and gives any maximum of the density on a bond between two like atoms of a non-metal or metalloid to those atoms.", "The remaining notes are on the crystal's structure and ground state.", "Without a U, the gap in r²SCAN+rVV10 of a compound with moments on an open d shell can be several times too narrow.", "r²SCAN+rVV10 can choose the wrong magnetic order, or give one to a crystal that really has none.", "r²SCAN puts the magnetic metals Cr, Fe and Co too low in energy beside many of their compounds, so this crystal's energy above the hull may be too high."], "caution": "The crystal's structure or ground state is in some doubt; see the notes after the results.", "structure": {"origin_choice": 2, "cell": {"a": 5.831, "b": 13.571, "c": 22.707}, "sites": [["Rb", "16g", 0.125, 0.125, 0.3016], ["Cr", "8a", 0.125, 0.125, 0.125], ["Ti", "8b", 0.125, 0.125, 0.625], ["S", "32h", 0.1194, 0.2747, 0.8243]], "relaxed_in": "r²SCAN+rVV10", "starting_structure": "a calculated one from the Alexandria database"}, "values": {"mean_charges_e": {"Rb": 0.84, "Cr": 1.17, "Ti": 1.73, "S": -1.14}, "mean_basin_volumes_Å3": {"Rb": 29.2, "Cr": 13.2, "Ti": 10.4, "S": 35.6}}, "ground_state": {"method": "r²SCAN+rVV10", "program": "our DFT code", "energy_above_hull_meV_per_atom": 79, "magnetic_order": "ferromagnetic", "kind_of_order_is_decided_in_this_method": false}, "notes_on_the_results": {"notes": ["The remaining notes are on the crystal's structure and ground state.", "The magnetic order is undecided, since the lowest states are too close to rank with confidence.", "The gap depends on the order: in r²SCAN+rVV10 and on the same k-points, another state, with opposed spins and no net moment, has a gap that is 0.13 eV wider."]}, "run_times": {"this_property": ["Our DFT code, r²SCAN+rVV10 single point with Bader charges (16 atoms, 120 k-points, spin-polarised): 39 s on 16 vCPUs (Intel Xeon)."]}}